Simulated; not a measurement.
{"step": "cyclo[C(CH2CH3)(O)CHCHCHCH]* → CH3CH2C(O)CHCHCHCH*", "face": "Ru(0001)", "about": "Part of a network of reactions for the thermal atomic layer deposition of Ru on itself. The slab was cut from the crystal at rev-vdW-DF2's lattice (a = 2.711, c = 4.276 Å), and is 6.4 Å thick, with its lowest 50% of atoms held. In rev-vdW-DF2's tests of this slab with Cl, CO and an adatom, a finer k-mesh than the energies' moved an energy of adsorption by up to 0.01 eV (0.5%), a wider cell (where the site was the same) by 0.01 eV (0.6%), and more held layers by 0.07 eV (3.3%), where the percentages are of those energies' mean size.", "method": "Plane-wave PAW DFT in our DFT code. rev-vdW-DF2 made the structures and vibrations, from starts that learned potentials proposed, and r²SCAN+rVV10, optB88-vdW and RPBE are single points on those structures. optB88-vdW is close kin to rev-vdW-DF2, so their agreement shows little, and RPBE has no dispersion, so it binds large fragments too weakly. A star marks what is adsorbed. Each fragment is alone in its cell on a clean face, where a film that grows is crowded and rough. Energies are electronic, with no zero-point energy unless they say so. The slab is Ru64, with its lowest 32 atoms held, in a cell of 1.02 nm² by 25 Å, with a dipole correction. Its k-mesh is 2×2 shifted for structures and 3×3 shifted for energies, which are extrapolated from a Gaussian smearing of 0.2 eV. Each energy had a search for lower electronic states. rev-vdW-DF2's also tested for a magnet, and the other methods have spin only where it found one. Wavenumbers are with the slab held still, so by the reduced mass the stretch of a bond to one of its atoms is too low, by up to about half where that atom is much the lighter. Reactants and products are each at their lowest found, and apart, from runs that aren't among those timed here. Atoms count as bonded within 1.22 times the sum of their covalent radii plus 0.1 Å, and hollows of different stacking aren't told apart.", "search": "The learned potential PET-MAD began 18 scans and 40 guesses with the bonds half made, and refined the lowest, which it also tried at 24 other places. Another learned potential climbed from 32 copies of the lowest tops. DFT tried 3 of the lowest paths, and a lower one may exist. Moves between sites and conformers are taken to be faster than the step. One calculator jumped between all these structures, which is the likely cause of any warning on its trajectory's energy.", "known_errors": ["Against 15 barriers of small molecules on Ru, Rh, Ir and NiAl, derived from measurements (three are those of functionals that match molecular beams, one of them RPBE), the mean absolute error was 0.41 eV (46% of the mean size) in rev-vdW-DF2, 0.50 (55%) in r²SCAN+rVV10, 0.35 (39%) in optB88-vdW and 0.16 (18%) in RPBE. On average rev-vdW-DF2 put the 7 from the gas 0.56 eV (77%) too low, the 5 splittings on the surface 0.29 eV (31%) too low and the 3 recombinations 0.28 eV (22%) too high. In rev-vdW-DF2, 29 differences between them of over 0.2 eV (0.87 on average) were 58% off, and 86% had the right sign. So rev-vdW-DF2 missed our pass mark (0.2 eV and 25%, with differences under 50% off and 85% right in sign). RPBE met it. Trends between faces are barely tested. No measured case had a halogen, a precursor or a large ligand, or was on Mo or a silicide.", "A random 162 steps were searched again on PET-MAD alone, about three times as hard and from another seed. In rev-vdW-DF2 its top was over 0.1 eV lower (about 14% of a typical barrier) in 24, and that much higher in 11. Only 10 of the lower ones were converged saddles that lead to the products, and those were at most 0.5 eV lower.", "As a test of the program alone, VASP made r²SCAN+rVV10 single points on the same structures for 1099 steps of smaller fragments without spin. Its barriers differed from our DFT code's by a mean 0.004 eV (0.6% of their mean size), and by at most 0.03."], "outcome": "The top is a saddle that was converged on DFT's forces, with a negative curvature along its mode. DFT relaxations from its two sides gave the structures before and after it. Those could stop at 0.05 eV/Å, so either may be a shelf and no true minimum.", "top_above_the_reactants_eV": {"rev-vdW-DF2": 0.6, "r²SCAN+rVV10": 0.57, "optB88-vdW": 0.64, "RPBE": 0.72, "range": "0.15 eV, 24% of their mean size (0.07 eV without RPBE)"}, "reaction_energy_eV": {"rev-vdW-DF2": -0.58, "r²SCAN+rVV10": -0.76, "optB88-vdW": -0.51, "RPBE": -0.43, "range": "0.33 eV, 58% of their mean size (0.25 eV without RPBE)", "signs": "agree"}, "rates": {"about": "By transition-state theory, at kT/h over the highest in free energy of the top and the two sides, with no tunnelling, diffusion or count of equivalent paths. Where two fragments meet, a constant is per site, and is to be multiplied by both coverages. The adsorbate's atoms vibrate harmonically on a rigid slab, with imaginary modes and those under 50 cm⁻¹ raised to that, which understates the entropy of what is loosely bound.", "°C": [200, 300, 400], "forward": {"rev-vdW-DF2_zero_point_change_to_the_top_eV": -0.06, "rev-vdW-DF2_prefactor_over_the_top_at_300_°C_per_s": "6.7e+12", "log10_rate_constant_per_s": {"rev-vdW-DF2": [7.1, 8.1, 8.9], "r²SCAN+rVV10": [7.4, 8.4, 9.1], "optB88-vdW": [6.6, 7.8, 8.6], "RPBE": [5.8, 7.1, 8.0], "range": [1.6, 1.3, 1.1], "range_without_RPBE": [0.8, 0.6, 0.5]}}, "backward": {"rev-vdW-DF2_zero_point_change_to_the_top_eV": 0.05, "rev-vdW-DF2_prefactor_over_the_top_at_300_°C_per_s": "3.0e+12", "log10_rate_constant_per_s": {"rev-vdW-DF2": [-0.6, 1.7, 3.3], "r²SCAN+rVV10": [-2.2, 0.4, 2.2], "optB88-vdW": [-0.2, 2.0, 3.6], "RPBE": [-0.3, 1.9, 3.5], "range": [2.0, 1.6, 1.4], "range_without_RPBE": [2.0, 1.6, 1.4]}}}, "in_rev-vdW-DF2": {"apart": {"cyclo[C(CH2CH3)(O)CHCHCHCH]*": "O to 2 Ru; C to 1 Ru (×4)", "CH3CH2C(O)CHCHCHCH*": "C to 3 Ru; C to 1 Ru (×2); C to 2 Ru; H to 1 Ru (×2); O to 1 Ru"}, "along_the_path": {"before": {"eV_against_the_top_on_the_structures_mesh": -0.57, "parting_C8–C10_Å": 1.54, "bonded": "O to 2 Ru; C to 1 Ru (×4)"}, "top": {"eV_against_the_top_on_the_structures_mesh": 0.0, "parting_C8–C10_Å": 1.95, "bonded": "C to 1 Ru (×4); O to 1 Ru; C to 2 Ru"}, "after": {"eV_against_the_top_on_the_structures_mesh": -0.94, "parting_C8–C10_Å": 2.64, "bonded": "C to 1 Ru (×4); O to 2 Ru; C to 3 Ru; H to 1 Ru"}}, "at_the_top": {"bonds_to_the_slab_Å": {"C8–Ru(s)": [2.46], "O9–Ru(s)": [2.13], "C10–Ru(s)": [2.17, 2.27], "C12–Ru(s)": [2.13], "C14–Ru(s)": [2.31], "C16–Ru(s)": [2.19]}, "own_bonds_Å": {"C1–C5": 1.53, "C5–C8": 1.53, "C8–O9": 1.4, "C10–C12": 1.46, "C12–C14": 1.47, "C8–C16": 1.51, "C14–C16": 1.42}, "bader_charge_e": -0.88, "bader_charges_e": {"C1": 0.03, "C5": 0.06, "C8": 0.49, "O9": -1.01, "C10": -0.33, "C12": -0.11, "C14": -0.11, "C16": -0.11}, "work_function_eV": {"clean": 5.3, "with_it": 4.19}, "d_band_centre_of_the_bonded_atoms_when_clean_eV": -1.46, "largest_move_of_a_slab_atom_Å": 0.13, "wavenumbers_cm-1": "325i 83 95 114 129 165 193 249 276 326 338 408 454 497 524 559 595 719 749 770 773 797 885 895 926 940 1001 1020 1042 1058 1066 1108 1114 1242 1269 1301 1308 1363 1368 1415 1439 1448 2869 2909 2941 2979 3002 3025 3035 3040 3069", "structure_Å": "C1 0.00 0.00 3.75; H2 -0.32 0.97 3.33; H3 -0.36 -0.06 4.78; H4 -0.50 -0.79 3.17; C5 1.52 -0.14 3.71; H6 1.98 0.70 4.27; H7 1.85 -1.07 4.19; C8 2.13 -0.05 2.31; O9 1.70 1.13 1.71; C10 1.73 -1.86 1.71; H11 0.81 -2.25 2.19; C12 2.97 -2.50 2.11; H13 2.97 -3.39 2.75; C14 4.08 -1.54 2.21; H15 5.04 -1.84 2.62; C16 3.63 -0.19 2.21; H17 4.22 0.61 2.66; Ru(s) 1.45 -0.55 0.00; Ru(s) 2.78 1.81 0.00; Ru(s) 2.82 -2.93 0.03; Ru(s) 4.21 -0.54 0.12"}}, "run_times": ["a search for a fragment's poses with the learned potential PET-MAD (81 atoms): 615 s on 16 vCPUs (AMD EPYC).", "a search for a step's saddles with the learned potential PET-MAD (81 atoms): 812 s on 16 vCPUs (AMD EPYC).", "rev-vdW-DF2 search for a saddle and its ends in our DFT code, with the learned potential PET-MAD choosing the steps (81 atoms): 627 s on 16 vCPUs (AMD EPYC).", "rev-vdW-DF2 relaxation of a slab in our DFT code (64 atoms): 29 s on 16 vCPUs (AMD EPYC).", "rev-vdW-DF2 single point on a slab in our DFT code, with a search for lower electronic states, 3 runs (64 to 81 atoms): 18 to 319 s each on 16 vCPUs (AMD EPYC).", "r²SCAN+rVV10 single point on a slab in our DFT code, with a search for lower electronic states, 2 runs (64 to 81 atoms): 115 to 162 s each on 16 vCPUs (AMD EPYC).", "optB88-vdW single point on a slab in our DFT code, with a search for lower electronic states, 2 runs (64 to 81 atoms): 35 to 56 s each on 16 vCPUs (AMD EPYC).", "RPBE single point on a slab in our DFT code, with a search for lower electronic states, 2 runs (64 to 81 atoms): 31 to 47 s each on 16 vCPUs (AMD EPYC).", "searches for saddles and their ends with a learned potential, and not DFT (81 atoms): 15 s on one shared H100.", "rev-vdW-DF2 force constants of an adsorbate by finite differences in our DFT code, 3 runs (81 atoms): 414 to 557 s each on 16 vCPUs (AMD EPYC)."]}